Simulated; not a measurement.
{"formula": "RbPb2Cl5", "space_group": "P2_1/c", "property": "the gap and the moments in HISS, a hybrid with two range separations", "method": {"name": "a middle-range hybrid, starting from the crystal as relaxed in r²SCAN+rVV10", "program": "dft", "run_in": "HISS", "in_general": "HISS has exact exchange only at middle range (Lucero et al., 2012). Spin–orbit coupling and zero-point motion are left out. Allowing for those, in our tests it usually beat HSE06 in main-group semiconductors above 1.5 eV (tetrahedral ones mostly within 0.3), copper and silver halides, and wide-gap ionic crystals, though there it stays too narrow. Narrower gaps were too wide, and transition-metal oxides' by up to 3 eV. The DFT code gives the levels and the moments, and our own scripts find the band edges among them.", "caveats": ["Spin–orbit coupling, which is left out, may narrow this gap. In our tests on 186 insulators with lead, pooled over methods from PBE and r²SCAN to hybrids and G₀W₀, it took 0.3 eV off the gap in the median, and up to 1.4.", "The authors of HISS fitted its three parameters partly to the band gaps of a small set of solids, and this crystal may have been among them."]}, "notes": ["The DFT code calculated the crystal as relaxed in r²SCAN+rVV10, with no atom moved, in HISS, which has exact exchange only at middle range, on PBE: at most 36%, where two electrons are 0.8 Å apart, and none where they meet or are far apart."], "structure": {"cell": {"a": 8.969, "b": 7.933, "c": 12.452, "beta": 90.12}, "sites": [["Rb", "4e", 0.0097, 0.0602, 0.3322], ["Pb", "4e", 0.2485, 0.566, 0.4935], ["Pb", "4e", 0.4941, -0.0138, 0.6748], ["Cl", "4e", 0.0414, 0.1808, 0.0753], ["Cl", "4e", 0.2768, 0.152, 0.8102], ["Cl", "4e", 0.2712, 0.6859, 0.7212], ["Cl", "4e", 0.2825, 0.5418, 0.9985], ["Cl", "4e", 0.4569, 0.1676, 0.0966]], "relaxed_in": "r²SCAN+rVV10", "starting_structure": "a guess, made by putting other elements into another crystal's structure, and relaxing or resizing it with learned potentials"}, "values": {"band_gap_by_HISS_in_eV": 4.99, "excess_of_the_least_direct_gap_over_the_band_gap_by_HISS_in_eV": 0.14}, "notes_on_the_results": {"notes": ["Band gap (HISS): 4.99 eV, indirect, from Γ to a point near k = (0.05, 0.42, 0.36). The least direct gap is 5.13 eV, at a point near k = (0.05, 0.24, 0.14). Spin–orbit coupling, which is left out, may narrow this gap. In our tests on 186 insulators with lead, pooled over methods from PBE and r²SCAN to hybrids and G₀W₀, it took 0.3 eV off the gap in the median, and up to 1.4. r²SCAN+rVV10's own gap is 4.02 eV, and its least direct gap is 4.16 eV. Here k is in the reciprocal axes of the conventional cell."]}, "run_times": {"this_calculation": ["HISS single point with band energies (32 atoms, 8 k-points, bands at 6 k-points): 4.2 min on 32 vCPUs (AMD EPYC)."]}}